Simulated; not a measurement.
{"formula": "Ti8NiRh3", "space_group": "P4/mmm", "property": "optical response and colour of a metal", "method": {"name": "r²SCAN", "program": "dft", "known_error": "In our tests on 21 metals, its reflectance near 633 nm missed the measured one by 4 percentage points in the median, but by 19 to 28 in copper, TiN and AuAl₂, and in an earlier test by 38 in VN."}, "notes": ["The spectrum is that of independent particles, without local fields or spin–orbit coupling. The free electrons' damping isn't calculated, but taken as 0.1 eV. The transitions between bands are smeared by 0.1 eV, and their lifetimes, which would smooth peaks and dips, are left out.", "A reflectance is a flat surface's at normal incidence, and the colour is that of its mirror reflection in daylight. They and ε are means over polarisations. The film is free-standing and has that mean ε, and the sunlight is AM1.5G. The sphere is far smaller than the wavelength, and a value for a range is a mean over photon energy. The dip is the lowest clear local minimum from 390 to 750 nm, and its place is only rough.", "The lowest plasmon is taken as the first energy at which ε₁ rises through zero with an ε₂ under 2, or under 5 if that zero is sharp. The strongest peak of energy loss can lie far higher. Over 8 eV ε₁ often grazes zero, so the plasmon can be many eV wide, and another zero could have counted. Its energy hasn't been tested against measurement."], "structure": {"cell": {"a": 3.04, "c": 19.515}, "sites": [["Ti", "2g", 0, 0, 0.1662], ["Ti", "2g", 0, 0, 0.3293], ["Ti", "2h", 0.5, 0.5, 0.0765], ["Ti", "2h", 0.5, 0.5, 0.4185], ["Ni", "1a", 0, 0, 0], ["Rh", "1b", 0, 0, 0.5], ["Rh", "2h", 0.5, 0.5, 0.2482]], "relaxed_in": "r²SCAN", "starting_structure": "a guess, made by putting other elements into another crystal's structure, and relaxing or resizing it with learned potentials"}, "values": {"unscreened_plasma_energy_of_free_electrons_eV": 3.64, "least_unscreened_plasma_energy_over_polarisations_eV": 2.31, "polarisation_of_plasmon_and_onset": "across c", "lowest_plasmon_eV": 11.36, "interband_onset_eV": null, "reflectance_percent": {"450 nm": 53, "550 nm": 63, "633 nm": 60, "650 nm": 59}, "permittivity_at_633_nm": {"ε1": 4.1, "ε2": 33}, "dip_in_reflectance": {"wavelength_nm": 740, "reflectance_percent": 58}, "interband_ε2": {"0.5 eV": 57, "0.75 eV": 59, "1 eV": 42, "1.25 eV": 36, "1.5 eV": 31, "2 eV": 34, "3 eV": 15, "5 eV": 10}, "colour_CIELAB": {"L*": 83, "a*": -4, "b*": 8, "C*": 8}, "sunlight_absorbed_by_an_opaque_piece_percent": 39, "daylight_through_a_10_nm_film_percent": 15, "width_of_hyperbolic_range_eV": 0.0, "absorption_of_a_small_sphere_in_water_um2_per_um3": {"400 to 700 nm": 13, "700 to 1350 nm": 4.0}, "mean_interband_ε2_from_800_to_2500_nm": 45}, "ground_state": {"method": "r²SCAN", "program": "dft", "energy_above_hull_meV_per_atom": 4, "magnetic_order": "none"}, "notes_on_the_results": {"notes": ["The free electrons' plasma energy is 3.64 eV (4.1 across c and 2.3 along c). The plasmon is given for light polarised across c, where the crystal conducts best. That polarisation's ε₁ first rises through zero at 1.02 eV, but with an ε₂ of 45 that is too damped to count as a plasmon. The lowest zero that is sharp, or has little loss, is the plasmon at 11.36 eV.", "Up to 8 eV, the mean ε₂ of the transitions between bands has a local peak of 20 at 3.9 eV. For light polarised across c, the ε₂ of the transitions between bands is already over 1 at 0.3 eV, the lowest energy that is looked at, so no onset is given. A clear window, in which it stays under 1 just above the plasmon, is looked for only where the plasmon lies under 5 eV.", "The absorption of a small sphere of it in water has no strong, clear peak between 0.5 and 5 eV, but rises to 44 μm² per μm³ by 5 eV. The sphere's plasmon needs ε₁ near −3.5 and a small ε₂.", "From 0.45 eV to 0.91 eV, ε₁ is negative for one polarisation and positive for another, and that is the widest of several such stretches. But to count as hyperbolic it has to be larger in size than ε₂ in both, and no such range is 0.05 eV wide. Within that stretch it comes nearest at 0.51 eV, where ε is −13 + 72i across c and 12 + 56i along c."]}, "run_times": {"this_property": ["r²SCAN single point with independent-particle optics (12 atoms, 392 k-points, 201 bands, k·p interpolation between the k-points): 2.8 min on 4 vCPUs (Intel Xeon)."]}}